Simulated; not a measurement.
{"formula": "YRh2Au", "space_group": "P4/mmm", "property": "magnetic ground state among collinear orders", "method": {"name": "r²SCAN", "program": "dft", "known_error": "On metals with no moment on V to Ni or in an f shell in our tests, it told rightly whether a magnet has a net moment or is an antiferromagnet in 4 of 7, gave moments to 7 of 18 that have no magnetic order, and made weak magnets' moments several times too large. Its competing phases and elements may have used any of our builds. Put on one zero, their energies agreed within 0.13 meV per atom in nine of ten, but about one magnetic run in fifty ended in another state."}, "notes": ["The moments are spins alone, and a site's is that within a sphere whose radius is about 0.4 of its atom's shortest bond.", "The values with spin–orbit coupling rest on a further run, with no atom moved and the spins started along c. All the others leave it out.", "The magnetic orders were compared without spin–orbit coupling, which is strong on Rh, and can change which is lowest."], "caution": "Some of these results are doubtful; see the notes after them.", "structure": {"cell": {"a": 4.17, "c": 3.938}, "sites": [["Y", "1a", 0, 0, 0], ["Rh", "2e", 0, 0.5, 0.5], ["Au", "1c", 0.5, 0.5, 0]], "relaxed_in": "r²SCAN", "starting_structure": "a calculated one from the Alexandria database"}, "values": {"magnetic_order": "ferromagnetic", "kind_of_order_is_decided_in_this_method": true, "net_moment_μB_per_formula_unit": 0.83, "magnetisation_T": 0.14, "site_moments_μB": {"Y": -0.04, "Rh": 0.43, "Au": 0.08}, "spin_polarisation_at_fermi_level_percent": -34, "with_spin_orbit": {"sizes_of_spin_moments_μB": {"Rh": 0.43}, "net_spin_moment_μB_per_formula_unit": 0.82}, "without_it_on_the_same_k_points": {"sizes_of_spin_moments_μB": {"Rh": 0.43}, "net_spin_moment_μB_per_formula_unit": 0.83}, "list_of_orders": [{"order": "parallel spins", "energy_meV_per_magnetic_atom": 0}, {"order": "no moments", "energy_meV_per_magnetic_atom": 11.5}]}, "ground_state": {"method": "r²SCAN", "program": "dft", "energy_above_hull_meV_per_atom": 52}, "notes_on_the_results": {"notes": ["By their coarse meshes of k-points, the list's energies can be several meV off.", "The polarisation is averaged over about 0.1 eV, and is negative since it favours the minority spin.", "DFT often gives a metal weak moments that the real one lacks, so this one's may not be real.", "This is the lowest state found from 11 collinear starts. The list's distances and energies, per Rh, are from rougher runs with fewer k-points, on the structure relaxed from parallel spins. With the two compared states relaxed and with the full k-points, the best other state lies 13.0 meV per Rh higher."]}}